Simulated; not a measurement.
{"formula": "Al2MoO6", "space_group": "P4_2/mnm", "property": "point defect", "of": {"defect": "N on O's site", "site": ["O", "8j", 0.3019, 0.3019, 0.3338]}, "method": {"name": "HSE06 supercell at one k-point, with the atoms held where r²SCAN left them after a search in PBEsol, and corrected for its size", "program": "VASP 6.6.1, with our DFT code for the band gap and the permittivities, and pydefect 0.10.1 for the correction"}, "notes": ["VASP then ran HSE06 on six of the defect's structures and on the perfect cell, with the atoms held. Those are the states that were stable in r²SCAN or might become so, and the hybrid hasn't tested any other charge. The valence-band top is the perfect cell's highest level, moved by r²SCAN's step from its k-point to the true top, and the gap of 2.2 eV is HSE06's by our DFT code.", "Only the nearest neighbours are listed, so longer bonds may be left out.", "The remaining notes are on the crystal's structure and ground state.", "The gap in r²SCAN is typically 20 to 30% too narrow, by our tests."], "caution": "Some of these results are doubtful; see the notes after them.", "values": {"host_band_gap_eV": 2.21, "stable_charges": null, "transition_levels": [{"charges": "+3/+2", "above_valence_band_eV": 0.82, "below_conduction_band_eV": 1.39}, {"charges": "+2/-1", "above_valence_band_eV": null, "below_conduction_band_eV": null}]}, "structure": {"cell": {"a": 4.487, "c": 8.572}, "sites": [["Al", "4e", 0, 0, 0.336], ["Mo", "2a", 0, 0, 0], ["O", "4f", 0.305, 0.305, 0], ["O", "8j", 0.3019, 0.3019, 0.3338]], "relaxed_in": "r²SCAN", "starting_structure": "a calculated one from the Alexandria database"}, "ground_state": {"method": "r²SCAN", "program": "our DFT code", "energy_above_hull_meV_per_atom": 60, "magnetic_order": "none"}, "notes_on_the_results": {"notes": ["Charges from +3 to −1 were calculated, in a supercell of 90 atoms whose images lie 9.7 Å apart. There, at one mean-value k-point, away from Γ, VASP relaxed 18 defect structures with PBEsol, and then, with r²SCAN, the best at each charge that the defect held. A relaxation stops, often at its first step in the second functional, once it is predicted to gain under 4 meV more in the first or 8 meV in the second, and that gain is counted. One that runs out of steps may have up to 50 meV left. The size correction (after Kumagai and Oba) uses a static permittivity of 25. Of two sites it is on the one that is lowest at a charge of −1, by 0.44 eV in PBEsol. Its other charges were started only there, and on another site its levels may differ.", "The study in r²SCAN has these doubts. The closed shell at a charge of +1 came out unstable beside a stable open one, from whose structure it wasn't started. So a lower form or spin of it may have been missed, and its energy and levels aren't settled. The hybrid ran only on its structures, so a level beside a charge of +1 isn't settled here either.", "As the Fermi level rises through the gap, the defect's charge seems to go from +3 to +2, then −1. (+3/+2) lies 0.82 eV above the valence-band top and 1.39 eV below the conduction-band bottom. (+2/−1) isn't settled, and came out 0.86 eV above the valence-band top and 1.35 eV below the conduction-band bottom. It takes more than one electron at once (negative U), and there the charge +1 lies 0.77 eV higher and 0 lies 0.07 eV higher.", "Counting from the valence-band top, the study from r²SCAN's energies, in the same gap, has (+3/0) at 0.75 eV; (0/−1) at 1.03 eV. Not all of that study's levels are settled.", "At a charge of −1, it has 1 Mo at 1.73 Å and 2 Al at 1.94 to 2.04 Å, where O had 1 Mo at 1.90 Å and 2 Al at 1.92 Å. At a charge of +2, with one unpaired electron and 80% of the atoms' spin on one N and one O, it has 1 O at 1.28 Å, 1 Al at 1.78 Å and 1 Mo at 1.91 Å, where O had 1 Mo at 1.90 Å and 2 Al at 1.92 Å (of which 1 Al is now 3.74 Å away), and lies 1.6 Å off the site. At a charge of +3, it has 1 O at 1.22 Å, 1 Al at 1.81 Å and 1 Mo at 2.01 Å, where O had 1 Mo at 1.90 Å and 2 Al at 1.92 Å (of which 1 Al is now 3.87 Å away), and lies 1.7 Å off the site.", "At a charge of +3, HSE06 leaves a force of 1.6 eV/Å, net of any in the perfect cell, on an atom, so that state might gain up to some tenths of an eV by relaxing."], "on_the_method": {"known_error": "Only two deep acceptors' levels were checked, which were 0.06 and 0.13 eV deeper than measured."}}, "run_times": {"this_property": ["Our DFT code, r²SCAN single point (18 atoms, 75 k-points): 9 s on 4 vCPUs (AMD EPYC).", "Our DFT code, HSE06 single point (18 atoms, 108 k-points): 31 s on 16 vCPUs (AMD EPYC).", "Our DFT code, r²SCAN single point with band energies (18 atoms, 128 k-points, bands at 4 k-points): 13 s on 4 vCPUs (Intel Xeon Platinum 8375C).", "Our DFT code, r²SCAN DFPT Γ-point phonons, permittivity and Born charges with their ground state (18 atoms, 128 k-points, further k-points of its own for the field's response): 5 s on one H100 GPU.", "pydefect, finite-size charge corrections, 30 runs: 2 to 5 s each on 4 vCPUs, summing to 77 s.", "Its runs, timed or not, include those on the perfect crystal, and the semilocal search for the defect's structures."]}}